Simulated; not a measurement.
{"formula": "SrF2", "space_group": "Fm-3m", "property": "relaxed structure and ground state", "method": {"name": "PBEsol", "program": "VASP 6.6.1", "in_general": "The crystal is relaxed with density functional theory in VASP, a plane-wave PAW code, using PBEsol, a GGA functional, with spin. DFT starts from a learned potential's guess (PET-MAD or PET-OMat) where that lies near the starting structure, and from the starting structure too where the guess goes far. A few collinear magnetic orders are tried wherever a moment survives, and the relaxation keeps the starting symmetry unless such an order lowers it. All this is at 0 K, for perfectly ordered crystals, without zero-point energy, spin–orbit coupling, a Hubbard U or long-range dispersion forces. VASP gives the energies, forces and stresses, and our own optimiser moves the atoms and the cell, with the stress corrected for the finite cutoff."}, "structure": {"cell": {"a": 5.758}, "sites": [["Sr", "4a", 0, 0, 0], ["F", "8c", 0.25, 0.25, 0.25]], "relaxed_in": "PBEsol", "starting_structure": "a measured one from the Crystallography Open Database", "before_relaxation": {"space_group": "Fm-3m", "cell": {"a": 5.8}, "sites": [["Sr", "4a", 0, 0, 0], ["F", "8c", 0.25, 0.25, 0.25]]}}, "values": {"volume_Å3_per_atom": 15.91, "density_g_per_cm3": 4.37, "formation_energy_eV_per_atom": -3.956, "band_gap_eV": 6.89, "least_direct_gap_eV": 6.99, "magnetic_order": "none"}, "measured": ["Measured at an unlisted temperature: a = 5.800 Å (Wyckoff, Crystal Structures, volume 1, 1963; COD 9009043). The relaxed volume is 2.2% smaller."], "notes_on_the_results": {"notes": ["Relaxed SrF₂: space group Fm-3m, 3 atoms in the primitive cell, 15.91 Å³ per atom, 4.37 g/cm³", "Neighbours: Sr has 8 F at 2.49 Å [SrF₈ cube]. F has 4 Sr at 2.49 Å.", "Formation energy: −3.956 eV per atom, from fcc Sr (space group Fm-3m) and F₂ molecules.", "Magnetism: no moments survive from a start with parallel spins.", "Band gap (PBEsol): 6.89 eV, indirect, from X to Γ. The least direct gap is 6.99 eV, at Γ."]}, "run_times": {"this_calculation": ["VASP, PBEsol single point, 2 runs (3 atoms): 8 s (432 k-points) and 13 s (5×5×5 k-mesh, spin-polarised, light settings) on 16 vCPUs (AMD EPYC).", "The learned potential PET-OMat, finite-difference Hessian to precondition DFT's relaxation (3 atoms): 11 s on 4 vCPUs (Intel Xeon).", "VASP, PBEsol relaxation (3 atoms, 5×5×5 k-mesh, 2 steps): 11 s on 16 vCPUs (AMD EPYC).", "VASP, PBEsol single point with band energies (3 atoms, 6×6×6 k-mesh, bands at 56 k-points): 12 s on 16 vCPUs (AMD EPYC).", "Together these used 12 vCPU-minutes."]}}